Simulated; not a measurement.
{"formula": "Rb4KCd3F12", "space_group": "Im-3m", "property": "electric field gradients and quadrupole couplings", "method": {"name": "r²SCAN", "program": "dft", "known_error": "In our tests on 74 crystals, none a known magnet or with a U, 83 quadrupole couplings lay typically 10% from the measured ones, but small ones can be far off, and in four salts with nearly degenerate d orbitals Fe's Mössbauer splittings were mostly 1.6 to 3 times too large."}, "notes": ["The gradients are for atoms at rest. Vzz is the tensor's principal value of largest size. A coupling is the size of eQVzz/h, for the isotope's tabulated quadrupole moment Q (Stone, IAEA, INDC(NDS)-0833, 2021). A site's number counts its element's sites in the structure's order.", "The gradients are those of the magnetic state, whose order, uneven filling of the orbitals or slight distortion can give a site a gradient or an asymmetry that the structure's symmetry forbids. Where it makes a site's atoms differ, the largest is given. An NQR line leaves out the hyperfine field of that order, which would split it.", "The remaining notes are on the crystal's structure and ground state.", "Without a U, r²SCAN can turn an insulating oxide or halide with moments into a metal.", "r²SCAN can give a metal moments that are too large, or that the real one lacks, and can choose the wrong order."], "caution": "Some of these results are doubtful; see the notes after them.", "values": {"sites": {"Rb": {"Vzz_1e21_V_per_m2": 0.61, "asymmetry": 0.0, "Vzz_axis": "along ⟨111⟩", "isotope": "87Rb", "quadrupole_coupling_size_MHz": 1.98, "highest_NQR_line_MHz": 0.99}, "K": {"Vzz_1e21_V_per_m2": 0.0}, "Cd": {"Vzz_1e21_V_per_m2": -7.27, "asymmetry": 0.0}, "F1": {"Vzz_1e21_V_per_m2": 9.78, "asymmetry": 0.0}, "F2": {"Vzz_1e21_V_per_m2": 8.97, "asymmetry": 0.0}}}, "structure": {"cell": {"a": 8.975}, "sites": [["Rb", "8c", 0.25, 0.25, 0.25], ["K", "2a", 0, 0, 0], ["Cd", "6b", 0, 0.5, 0.5], ["F", "12d", 0.25, 0, 0.5], ["F", "12e", 0.2692, 0, 0]], "relaxed_in": "r²SCAN", "starting_structure": "a calculated one from the Alexandria database"}, "ground_state": {"method": "r²SCAN", "program": "dft", "energy_above_hull_meV_per_atom": 16, "magnetic_order": "ferromagnetic", "kind_of_order_is_decided_in_this_method": false}, "notes_on_the_results": {"notes": ["Among the atoms of Rb, Vzz lies along 4 different directions.", "At Cd, F1 and F2, a coarser mesh of k-points may change the gradient by up to a quarter, or by 0.04 × 10²¹ V/m² where it is small.", "The remaining notes are on the crystal's structure and ground state.", "The ground state's Fermi level lies about 0.2 eV below a gap of about 4.8 eV, with 1 hole between them for every 20 atoms. A functional without exact exchange, or a high symmetry, can spread out a carrier that the real crystal traps."]}, "run_times": {"this_property": ["r²SCAN single point with electric field gradients, 2 runs (20 atoms, spin-polarised): 23 s (7×7×7 k-mesh) and 29 s (8×8×8 k-mesh) on 16 vCPUs (Intel Xeon)."]}}